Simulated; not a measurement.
{"formula": "Hf15SiO32", "space_group": "P1", "property": "relaxed structure and formation energy", "method": {"name": "r²SCAN", "program": "dft", "known_error": "On oxides and halides in our tests, it missed measured formation enthalpies by 0.07 eV per atom and volumes by 1% on average. Its competing phases and elements may have used any of our builds. Put on one zero, their energies agreed within 0.13 meV per atom in nine of ten, but about one magnetic run in fifty ended in another state."}, "notes": ["The values with spin–orbit coupling rest on a further run, with no atom moved. All the others leave it out.", "The hull is built from a list of measured and predicted phases of these elements, in the same method. Most of those were relaxed by a learned potential and then loosely by DFT, which in a few left the potential's cell as it was.", "In our tests the cohesive energies of 22 transition metals missed by 0.4 eV per atom on average, and a compound carries its elements' errors in proportion.", "A label such as Hf1 counts that element's sites, in the structure's order.", "The formation energy is relative to hcp Hf, diamond Si and O₂ molecules.", "Our list of phases has no other structure of this formula, so none was compared.", "The gap in r²SCAN is typically 20 to 30% too narrow, by our tests."], "caution": "Some of these results are doubtful; see the notes after them.", "values": {"formation_energy_eV_per_atom": -3.707, "energy_above_hull_meV_per_atom": 51, "cohesive_energy_eV_per_atom": 7.69, "band_gap_eV": 4.74, "density_g_per_cm3": 9.74, "volume_Å3_per_atom": 11.42, "magnetic_order": "none", "formation_energy_with_spin_orbit_eV_per_atom": -3.702, "band_gap_with_spin_orbit_eV": 4.74, "dimensions_of_bonding": 3, "is_polar": true, "nearest_neighbours_Å": {"Si–O": 1.72, "Hf–O": 1.99}, "neighbours": {"Hf1, Hf2, Hf3, Hf4, Hf5, Hf6, Hf7, Hf8, Hf9, Hf10, Hf12, Hf13 and Hf14": "7 O at 2.00 to 2.40 Å", "Hf11": "7 O (5 at 1.99 to 2.11 and 2 at 2.37 to 2.39 Å)", "Hf15": "7 O (6 at 1.99 to 2.27 and 1 at 2.70 Å)", "Si": "6 O (5 at 1.72 to 1.88 and 1 at 2.42 Å)", "O1, O6 and O9": "1 Si at 1.72 to 1.79 Å and 2 Hf at 2.05 to 2.21 Å", "O2, O5, O8, O10, O12, O15, O17, O19, O24, O25 and O31": "4 Hf at 2.07 to 2.39 Å", "O3, O7, O11, O14, O16, O18, O26, O27, O30 and O32": "3 Hf at 1.99 to 2.18 Å", "O4": "3 Hf (2 at 2.08 and 1 at 2.17 Å) and 1 Si at 2.42 Å", "O13": "4 Hf at 2.08 to 2.29 Å", "O20 and O22": "3 Hf at 2.02 to 2.13 Å", "O21 and O23": "3 Hf at 2.01 to 2.10 Å", "O28": "1 Si at 1.80 Å and 3 Hf (1 at 2.22, 1 at 2.37 and 1 at 2.70 Å)", "O29": "1 Si at 1.88 Å and 3 Hf (1 at 2.16 and 2 at 2.40 Å)"}, "shortest_distances_of_other_pairs_Å": {"Hf–Si": 3.11, "Hf–Hf": 3.28}, "lowest_mixture_of_other_formulas": [{"formula": "HfO2", "space_group": "P2_1/c", "share_of_atoms": 0.875, "formation_energy_eV_per_atom": -3.802, "structure_is_from": "the Materials Project"}, {"formula": "HfSiO4", "space_group": "I4_1/amd", "share_of_atoms": 0.125, "formation_energy_eV_per_atom": -3.451, "structure_is_from": "the Materials Project"}], "energy_above_that_mixture_meV_per_atom": 51}, "structure": {"cell": {"a": 6.767, "b": 7.937, "c": 10.221, "alpha": 90.15, "beta": 90.93, "gamma": 92.72}, "sites": [["Hf", "1a", 0, 0, 0], ["Hf", "1a", 0.0004, 0.0068, 0.5012], ["Hf", "1a", 0.0176, 0.4348, 0.0468], ["Hf", "1a", 0.243, 0.7469, 0.7912], ["Hf", "1a", 0.2538, 0.7452, 0.2986], ["Hf", "1a", 0.2606, 0.1942, 0.7528], ["Hf", "1a", 0.2766, 0.1834, 0.2528], ["Hf", "1a", 0.5017, 0.5012, 0.0059], ["Hf", "1a", 0.5038, 0.4979, 0.5094], ["Hf", "1a", 0.5158, 0.9389, 0.0429], ["Hf", "1a", 0.5177, 0.9429, 0.5458], ["Hf", "1a", 0.7493, 0.2602, 0.7903], ["Hf", "1a", 0.7557, 0.6879, 0.7518], ["Hf", "1a", 0.7674, 0.2554, 0.3016], ["Hf", "1a", 0.7697, 0.6921, 0.2535], ["Si", "1a", 0.0491, 0.4481, 0.547], ["O", "1a", 0.0291, 0.598, 0.6672], ["O", "1a", 0.041, 0.2286, 0.8902], ["O", "1a", 0.0492, 0.6167, 0.1842], ["O", "1a", 0.0579, 0.2213, 0.3889], ["O", "1a", 0.2062, 0.9659, 0.6495], ["O", "1a", 0.2069, 0.5611, 0.4396], ["O", "1a", 0.2175, 0.5634, 0.9283], ["O", "1a", 0.2222, 0.9548, 0.1463], ["O", "1a", 0.2774, 0.375, 0.61], ["O", "1a", 0.2913, 0.9779, 0.8997], ["O", "1a", 0.3007, 0.3692, 0.1188], ["O", "1a", 0.3034, 0.9762, 0.402], ["O", "1a", 0.459, 0.7196, 0.6476], ["O", "1a", 0.4643, 0.3117, 0.8737], ["O", "1a", 0.471, 0.7085, 0.1516], ["O", "1a", 0.4845, 0.3228, 0.3678], ["O", "1a", 0.5387, 0.7285, 0.894], ["O", "1a", 0.5389, 0.1295, 0.6762], ["O", "1a", 0.549, 0.7173, 0.3966], ["O", "1a", 0.5577, 0.1173, 0.1829], ["O", "1a", 0.6644, 0.4621, 0.6736], ["O", "1a", 0.7185, 0.0649, 0.9257], ["O", "1a", 0.7205, 0.0631, 0.4273], ["O", "1a", 0.7227, 0.4581, 0.159], ["O", "1a", 0.7929, 0.4811, 0.9108], ["O", "1a", 0.7967, 0.8785, 0.6213], ["O", "1a", 0.7996, 0.8634, 0.1129], ["O", "1a", 0.8336, 0.4637, 0.4429], ["O", "1a", 0.9608, 0.2512, 0.6352], ["O", "1a", 0.9696, 0.8095, 0.8649], ["O", "1a", 0.9719, 0.2052, 0.147], ["O", "1a", 0.9743, 0.8193, 0.3681]], "relaxed_in": "r²SCAN", "before_relaxation": {"source": "a calculated one from the Open Quantum Materials Database", "space_group": "P1", "cell": {"a": 6.741, "b": 7.899, "c": 10.189, "alpha": 90.35, "beta": 90.8, "gamma": 92.54}, "sites": [["Hf", "1a", 0, 0, 0], ["Hf", "1a", 0.0002, 0.0124, 0.5029], ["Hf", "1a", 0.0172, 0.4352, 0.0468], ["Hf", "1a", 0.2419, 0.7458, 0.7891], ["Hf", "1a", 0.2529, 0.75, 0.298], ["Hf", "1a", 0.2608, 0.1946, 0.7531], ["Hf", "1a", 0.2742, 0.1866, 0.2533], ["Hf", "1a", 0.5019, 0.5041, 0.0054], ["Hf", "1a", 0.5042, 0.5021, 0.5088], ["Hf", "1a", 0.5148, 0.9391, 0.0425], ["Hf", "1a", 0.5172, 0.9441, 0.545], ["Hf", "1a", 0.7494, 0.2609, 0.7911], ["Hf", "1a", 0.7573, 0.687, 0.7497], ["Hf", "1a", 0.7641, 0.2595, 0.3009], ["Hf", "1a", 0.7694, 0.6929, 0.2545], ["Si", "1a", 0.0502, 0.4413, 0.5392], ["O", "1a", 0.0299, 0.5953, 0.6651], ["O", "1a", 0.0408, 0.2305, 0.892], ["O", "1a", 0.0495, 0.6171, 0.1853], ["O", "1a", 0.0594, 0.2411, 0.3967], ["O", "1a", 0.2069, 0.9642, 0.6492], ["O", "1a", 0.2078, 0.5659, 0.4381], ["O", "1a", 0.2157, 0.5656, 0.9288], ["O", "1a", 0.2219, 0.9549, 0.1464], ["O", "1a", 0.2797, 0.3719, 0.6073], ["O", "1a", 0.2905, 0.9793, 0.8995], ["O", "1a", 0.3005, 0.3697, 0.1174], ["O", "1a", 0.3, 0.9846, 0.4024], ["O", "1a", 0.461, 0.7194, 0.6466], ["O", "1a", 0.4634, 0.3134, 0.8736], ["O", "1a", 0.4707, 0.7085, 0.1517], ["O", "1a", 0.4818, 0.328, 0.365], ["O", "1a", 0.5382, 0.7302, 0.8925], ["O", "1a", 0.5395, 0.1285, 0.6781], ["O", "1a", 0.5475, 0.7252, 0.3965], ["O", "1a", 0.5558, 0.1188, 0.1831], ["O", "1a", 0.6643, 0.4599, 0.6722], ["O", "1a", 0.7181, 0.0671, 0.9271], ["O", "1a", 0.7203, 0.0682, 0.4275], ["O", "1a", 0.7228, 0.4583, 0.1568], ["O", "1a", 0.7934, 0.4842, 0.9098], ["O", "1a", 0.7982, 0.8802, 0.6201], ["O", "1a", 0.7995, 0.863, 0.1124], ["O", "1a", 0.8256, 0.4721, 0.439], ["O", "1a", 0.9598, 0.2466, 0.6362], ["O", "1a", 0.9687, 0.811, 0.8634], ["O", "1a", 0.9732, 0.2043, 0.1513], ["O", "1a", 0.9732, 0.8254, 0.367]]}}, "notes_on_the_results": {"notes": ["DFT reaches this structure both by itself and after a learned potential has taken the relaxation's first steps. No distortion of lower symmetry was looked for, except any that an order of spins or orbitals brings, so the crystal may be unstable against one.", "Through its 7 O, each Hf shares edges with 5 to 7 Hf and 0 to 1 Si, and corners with 3 to 4 Hf and 0 to 1 Si. Through its 6 O, Si shares edges with 4 Hf, and corners with 7 Hf.", "No moments survive from a start with parallel spins.", "Whether the band gap is direct is left open, since the calculated cell is nearly 4 copies of a smaller one, whose bands it folds together."]}, "run_times": {"relaxation_and_ground_state": ["The learned potential PET-MAD, first guess at the structure, which DFT may not use (48 atoms): 20 s on 4 vCPUs (AMD EPYC).", "r²SCAN single point, 4 runs (48 atoms): from 16 s (12 k-points) to 75 s (72 k-points) on 16 vCPUs, summing to 2.8 min.", "r²SCAN relaxation, 2 runs (48 atoms): 30 s (12 k-points, 7 steps) and 52 s (24 k-points, 6 steps) on 16 vCPUs (AMD EPYC).", "r²SCAN single point with band energies, 4 runs (48 atoms, 24 k-points): from 37 s (bands at 15 k-points) to 91 s (bands at 74 k-points) on 16 vCPUs (AMD EPYC), summing to 4.0 min.", "r²SCAN+SOC single point with band energies (48 atoms, 12 k-points, bands at 16 k-points): 2.0 min on 16 vCPUs (AMD EPYC).", "Together these used 2.7 vCPU-hours."]}}